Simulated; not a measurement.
{"formula": "InGeBr3", "space_group": "Cmcm", "property": "refractive index and optical absorption", "method": {"name": "r²SCAN+rVV10 by independent particles, moved to HSE06's gap, without excitons, local fields, phonons or spin–orbit coupling", "program": "dft", "known_error": "In our tests on 54 crystals with direct gaps over 1.2 eV, it missed the refractive index measured below the gap by 3% on average, while Abbe numbers were about a quarter too high, and absorption near the edge was often only half the measured."}, "notes": ["The onsets share the error of HSE06's gap. In our tests on 31 oxides and halides of Zn, Cd, Ga, In, Ge, Sn or Sb, HSE06's gap was nearly always narrower than the measured one, by 0.55 eV on average.", "If this is a halide perovskite, its gap with the coupling is far too narrow: in our tests by 0.5 eV with germanium, and in static cubic cells by 1.1 to 2.1 with tin and 1.5 with lead.", "Coordinates of k are in the reciprocal axes of the conventional cell.", "The remaining notes are on the crystal's structure and ground state.", "The gap of a halide in r²SCAN+rVV10 is typically 25 to 35% too narrow, by our tests."], "values": {"refractive_index_at_long_wavelengths": 2.57, "electronic_permittivity": 6.62, "refractive_index_at_589_nm": 2.86, "refractive_index_at_589_nm_by_polarisation": {"along a": 2.84, "along b": 2.73, "along c": 2.99}, "birefringence_at_long_wavelengths": 0.134, "birefringence_at_589_nm": 0.262, "abbe_number": null, "onset_of_direct_absorption_at_1_per_μm_eV": 2.62, "onset_above_band_gap_eV": 0.22, "onset_of_direct_absorption_at_10_per_μm_eV": 2.91, "direct_absorption_at_589_nm_per_μm": 0, "efficiency_of_an_ideal_solar_cell_0.5_μm_thick_by_direct_absorption_percent": 9.9}, "structure": {"cell": {"a": 4.076, "b": 13.59, "c": 10.672}, "sites": [["In", "4c", 0, 0.2583, 0.25], ["Ge", "4a", 0, 0, 0], ["Br", "4c", 0, 0.9433, 0.25], ["Br", "8f", 0, 0.3627, 0.5472]], "relaxed_in": "r²SCAN+rVV10", "starting_structure": "a guess, made by putting other elements into a structure that a learned potential had relaxed, and scaling its cell"}, "ground_state": {"method": "r²SCAN+rVV10", "program": "dft", "energy_above_hull_meV_per_atom": 176, "magnetic_order": "none"}, "notes_on_the_results": {"notes": ["Every transition is moved up by 0.43 eV, which makes the least direct gap 2.47 eV, as in HSE06. The band gap in HSE06 is 2.40 eV, and without phonons nothing is absorbed between the two.", "The transition across r²SCAN+rVV10's least direct gap, at the zone-boundary point k = (0, 1, 0), is weak: its Kane energy 2|p|²/m is 0.51 eV, as a mean over polarisations (0.00 along a, 0.00 along b and 1.5 along c). The first transition at that point whose mean Kane energy is 1 eV or more lies 0.40 eV higher.", "Some polarisation reaches 1 per μm at 2.52 eV, and at 2.72 eV all of them do, a spread of 0.21 eV. By axis, it is first reached at 2.72 eV along a, 2.61 eV along b and 2.52 eV along c.", "Up to 9 eV, the mean ε₂, smoothed by 0.1 eV, has a peak of 12 at 5.0 eV.", "The mean index rises by 0.3459 from 656 to 486 nm, for an Abbe number of 5.4, which doesn't count, since the crystal absorbs at or near those wavelengths.", "Sunlight (AM1.5G) offers 7.5 mA/cm² above the band gap of 2.40 eV, of which a film 500 nm thick on a mirror, with no reflection at its front, absorbs 5.1 by direct transitions. With only the radiative loss of a perfect absorber with that gap, a film's efficiency would be 9.9%."]}, "run_times": {"this_property": ["HSE06 single point with band energies (10 atoms, 48 k-points, bands at 4 k-points): 9 s on 16 vCPUs (AMD EPYC).", "r²SCAN+rVV10 single point with independent-particle optics (10 atoms, 81 k-points, 101 bands, k·p interpolation between the k-points): 77 s on 4 vCPUs (Intel Xeon).", "r²SCAN+rVV10 single point with independent-particle optics (10 atoms, 81 k-points, 1 k-point for the optics, 20 empty bands): 29 s on 4 vCPUs (Intel Xeon).", "Together these used 9.5 vCPU-minutes."]}}